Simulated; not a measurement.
{"formula": "GaAlP2", "space_group": "P-4m2", "property": "point defect", "of": {"defect": "Mg on Al's site"}, "method": {"name": "r²SCAN supercell at one k-point, searched from several starting structures in PBEsol, corrected for its size, and set against HSE06's band edges", "program": "VASP 6.6.1, with our DFT code for the band edges and the permittivity, and pydefect 0.10.1 for the correction", "known_error": "Twenty-four acceptors' levels were 0.26 eV from measured ones on average, and mostly too deep; formation energies were 0.5 eV off for Schottky and Frenkel pairs, nearly all in halides, and a like calculation of neutral oxygen vacancies was 0.8 eV off."}, "notes": ["Charges from +1 to −1 were calculated, in a supercell of 48 atoms whose images lie 10.2 Å apart. There, at one mean-value k-point, away from Γ, VASP relaxed seven defect structures with PBEsol, and then, with r²SCAN, the best at each charge that the defect held. A relaxation stops, often at its first step in the second functional, once it is predicted to gain under 4 meV more in the first or 8 meV in the second, and that gain is counted. One that runs out of steps may have up to 50 meV left. The size correction (after Kumagai and Oba) uses a static permittivity of 10.4 to 10.5 by axis.", "Only the nearest neighbours are listed, so longer bonds may be left out.", "The remaining notes are on the crystal's structure and ground state.", "The gap in r²SCAN is typically 20 to 30% too narrow, by our tests."], "caution": "Some of these results are doubtful; see the notes after them.", "values": {"host_band_gap_eV": 2.29, "stable_charges": [0, -1], "transition_levels": [{"charges": "0/-1", "above_valence_band_eV": 0.06, "below_conduction_band_eV": 2.23, "kind": "shallow acceptor"}], "formation_energy_with_fermi_level_at_valence_band_top_eV": {"0": 1.72, "-1": 1.78}, "formation_energy_with_fermi_level_in_mid_gap_eV": 0.63, "growth_for_these_energies": {"favours_the_defect": "most", "chemical_potentials_from_elements_at_0_K_eV": {"Mg": -1.25, "Al": -1.3}, "in_equilibrium_with": ["solid GaP from the Materials Project", "solid Mg₃P₂ from the Materials Project", "solid MgP₄ from the Materials Project"]}}, "structure": {"cell": {"a": 3.867, "c": 5.464}, "sites": [["Ga", "1a", 0, 0, 0], ["Al", "1c", 0.5, 0.5, 0.5], ["P", "2g", 0, 0.5, 0.2501]], "relaxed_in": "r²SCAN", "starting_structure": "a calculated one from the Materials Project"}, "ground_state": {"method": "r²SCAN", "program": "our DFT code", "energy_above_hull_meV_per_atom": 4, "magnetic_order": "none"}, "notes_on_the_results": {"notes": ["Aligned by the mean electrostatic potential, HSE06's valence-band top lies 0.29 eV below r²SCAN's, and its conduction-band bottom 0.11 eV above r²SCAN's, whose gap is 1.89 eV with the supercell's settings. Unless it is said below, a deep level stays put while those edges move, so its depth changes by that edge's shift.", "The level (0/−1) is shallow: no deeper state of its hole was found by a search that began in PBEsol, and a hydrogen-like model with a calculated band mass of 0.48 free-electron masses binds it by roughly 0.06 eV.", "At a charge of −1, it has 4 P at 2.46 Å, where Al had 4 P at 2.37 Å.", "These energies put the crystal 4 meV per atom above its competing phases of other formulas, which is within the functional's error, so it is taken as level with them, which narrows the chemical potentials' range or fixes them.", "With the Fermi level at the valence-band top, the formation energy is 2.65 eV at a charge of +1. By these runs that charge is never stable, and in a larger cell the defect may not keep it.", "With the Fermi level less than 0.51 eV below the conduction-band bottom its energy is below zero, so it would form until it had pushed the Fermi level back.", "Another form of this crystal is 1 meV per atom lower, so this one may be unstable to a distortion that this supercell can't hold."]}, "run_times": {"this_property": ["Our DFT code, r²SCAN single point (4 atoms, 108 k-points): 3 s on 4 vCPUs (AMD EPYC 9R45).", "Our DFT code, HSE06 single point with band energies (4 atoms, 108 k-points, bands at 1 k-point): 12 s on 16 vCPUs (Intel Xeon).", "Our DFT code, r²SCAN single point with band energies (4 atoms, 216 k-points, bands at 4 k-points): 5 s on 4 vCPUs (Intel Xeon 6975P-C).", "Our DFT code, r²SCAN DFPT Γ-point phonons, permittivity and Born charges with their ground state (4 atoms, 245 k-points, 700-point k-mesh for the density and further k-points of its own for the field's response): 22 s on 4 vCPUs (Intel Xeon 6975P-C).", "pydefect, finite-size charge corrections, 6 runs: 2 to 3 s each on 4 vCPUs (AMD EPYC), summing to 16 s.", "Its runs, timed or not, include those on the perfect crystal, and any on an element, but not those behind its hull of competing phases."]}}